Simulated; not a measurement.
{"series": "Capture at the levels of Au_Si–S_Si in silicon", "what_changes": "the charge", "about": "These values are gathered from the members' own records, and the series may have further members that aren't given here. A pair of members is compared in the methods that have both. The methods disagree on it if two put it in opposite orders, each by more than any stated margin, and it's otherwise too close to tell if one is within that margin. Signs are counted likewise. A percentage is null where the mean size is within the margin. Agreement between methods doesn't show that they're right.", "quantities": [{"quantity": "the level above the valence band, in eV", "methods_and_checks": ["DFT, in supercells of 120 to 224 sites, with the screened hybrid HSE06, r²SCAN with 1/ε∞ of exact exchange (DD-r²SCAN), the middle-range hybrid HISS and plain r²SCAN. Each has its own band edges and its own curves, along the line between the two charges' minima. A small v is a vacancy. HSE06's levels passed their lab check, missing 55 measured ones, mostly in Si, Ge and GaN, by 0.13 eV on average (10% of the gap), while HISS's and r²SCAN's failed it. HSE06's differences within a host missed by 0.14 eV, nearly their own mean size, its only three in oxides were about 0.4 eV too shallow, and no gate oxide or silicon nitride was checked."], "members": [{"member": "(+1/0)", "note": "Its own record has further notes.", "HSE06": 0.52, "DD-r²SCAN": 0.52, "HISS": 0.69}, {"member": "(0/-1)", "HSE06": 0.98, "DD-r²SCAN": 0.98, "HISS": 1.19, "r²SCAN": 0.77}]}, {"quantity": "the mean of the two charges' relaxation energies, in eV", "methods_and_checks": ["DFT, in supercells of 120 to 224 sites, with the screened hybrid HSE06, r²SCAN with 1/ε∞ of exact exchange (DD-r²SCAN), the middle-range hybrid HISS and plain r²SCAN. Each has its own band edges and its own curves, along the line between the two charges' minima. A small v is a vacancy. These missed their lab check: 20 in HSE06, mostly in GaN, were too large by 0.17 eV on average (53% of their mean), as an offset and not a factor, though changes within a host were good to 28%."], "members": [{"member": "(+1/0)", "note": "Its own record has further notes.", "HSE06": 0.16, "DD-r²SCAN": 0.15, "HISS": 0.18, "r²SCAN": 0.12}, {"member": "(0/-1)", "note": "r²SCAN's rests on an extended curve.", "HSE06": 0.14, "DD-r²SCAN": 0.13, "HISS": 0.15, "r²SCAN": 0.11}], "agreement": {"margin": 0.03, "all methods": {"on_each_member's_sign": {"agree": 2, "disagree": 0}, "on_each_pair's_order": {"agree": 0, "disagree": 0}}, "DD-r²SCAN against HSE06": {"on_each_member's_sign": {"agree": 2, "disagree": 0}, "on_each_pair's_order": {"agree": 0, "disagree": 0}, "mean_difference": -0.01, "mean_absolute_difference_as_percent_of_the_mean_size": 6.7, "mean_absolute_difference_in_changes_between_members_as_percent_of_their_mean_size": null}, "HISS against HSE06": {"on_each_member's_sign": {"agree": 2, "disagree": 0}, "on_each_pair's_order": {"agree": 0, "disagree": 0}, "mean_difference": 0.015, "mean_absolute_difference_as_percent_of_the_mean_size": 10.0, "mean_absolute_difference_in_changes_between_members_as_percent_of_their_mean_size": null}, "r²SCAN against HSE06": {"on_each_member's_sign": {"agree": 2, "disagree": 0}, "on_each_pair's_order": {"agree": 0, "disagree": 0}, "mean_difference": -0.035, "mean_absolute_difference_as_percent_of_the_mean_size": 23.3, "mean_absolute_difference_in_changes_between_members_as_percent_of_their_mean_size": null}}}, {"quantity": "the classical barrier to capturing an electron, in eV, where the level is in the gap and the curves give one under 2.5", "methods_and_checks": ["DFT, in supercells of 120 to 224 sites, with the screened hybrid HSE06, r²SCAN with 1/ε∞ of exact exchange (DD-r²SCAN), the middle-range hybrid HISS and plain r²SCAN. Each has its own band edges and its own curves, along the line between the two charges' minima. A small v is a vacancy. These missed their lab check: half of 16 in HSE06 were 0.12 to 2.3 eV where the measured activation energy is under 0.09, so a high one doesn't show that the real capture is slow."], "members": [{"member": "(+1/0)", "note": "Its own record has further notes. HSE06's, DD-r²SCAN's and HISS's rest on an extended curve."}, {"member": "(0/-1)", "HSE06": 0.0, "DD-r²SCAN": 0.0, "HISS": 0.02, "r²SCAN": 0.03}]}, {"quantity": "the classical barrier to capturing a hole, in eV, where the level is in the gap and the curves give one under 2.5", "methods_and_checks": ["DFT, in supercells of 120 to 224 sites, with the screened hybrid HSE06, r²SCAN with 1/ε∞ of exact exchange (DD-r²SCAN), the middle-range hybrid HISS and plain r²SCAN. Each has its own band edges and its own curves, along the line between the two charges' minima. A small v is a vacancy. These missed their lab check: half of 16 in HSE06 were 0.12 to 2.3 eV where the measured activation energy is under 0.09, so a high one doesn't show that the real capture is slow."], "members": [{"member": "(+1/0)", "note": "Its own record has further notes. HSE06's, DD-r²SCAN's, HISS's and r²SCAN's rest on an extended curve.", "r²SCAN": 0.06}, {"member": "(0/-1)", "note": "HSE06's, DD-r²SCAN's, HISS's and r²SCAN's rest on an extended curve."}]}]}